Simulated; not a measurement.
{"formula": "WMo2MnB4", "space_group": "Amm2", "property": "magnetocrystalline anisotropy and orbital moments", "method": {"name": "r²SCAN with spin–orbit coupling, in the projected form, by second variation, summed by tetrahedra", "program": "dft", "known_error": "On 20 ferromagnetic metals in our tests, given their measured structures and orders, it had the measured easy direction for 16 and the anisotropy constant within a factor of two for 10, but another order can reverse its sign. r²SCAN has no unique form for spins that can tilt. On 60 random magnets with small cells, in the DFT code but with smearing, older PAW data and coarser k-meshes, the spin–orbit part in its multicollinear form, which we trust less, differed from the projected form's by a median of 21%, and had the other sign for 6. In the projected form, second variation came within 10% of self-consistent runs for 56 of the 58 of those that had both."}, "notes": ["The anisotropy field is 2K/M, the magnetic hardness is √(K/μ₀M²), and the bound on the energy product is for a coercivity as large as that field.", "With so heavy an element, second variation can be a third off a self-consistent result.", "The anisotropy is for 0 K, and includes the dipolar energy. We haven't tested the orbital moments against measurements.", "An element's sites are numbered as they come in the structure.", "The remaining notes are on the crystal's structure and ground state.", "r²SCAN can give a metal moments that are too large, or that the real one lacks, and can choose the wrong order."], "values": {"anisotropy_constant_MJ_per_m3": 0.44, "anisotropy_energy_meV_per_magnetic_atom": 0.22, "easy_axis": "b", "hard_axis": "c", "direction_is_clear_of_the_k_point_error": true, "anisotropy_field_T": 3.2, "magnetic_hardness_parameter": 2.16, "bound_on_the_energy_product_kJ_per_m3": 24, "spin_magnetisation_T": 0.34, "orbital_moments_μB": {"spins along b": {"W": 0.003, "Mo": 0.01, "Mn": 0.048}, "spins along a": {"W": -0.008, "Mo": 0.004, "Mn": 0.027}}}, "structure": {"cell": {"a": 6.083, "b": 3.145, "c": 8.334}, "sites": [["W", "2a", 0, 0, 0], ["Mo", "4c", 0.2541, 0, 0.2884], ["Mn", "2b", 0.5, 0, 0.0025], ["B", "2a", 0, 0, 0.7053], ["B", "2b", 0.5, 0, 0.6992], ["B", "4c", 0.2559, 0, 0.5791]], "relaxed_in": "r²SCAN", "starting_structure": "a calculated one, made by putting other elements into a structure from the Materials Project or the Crystallography Open Database and relaxing it with the learned potential PET-OMat"}, "ground_state": {"method": "r²SCAN", "program": "dft", "energy_above_hull_meV_per_atom": 24, "magnetic_order": "ferromagnetic"}, "notes_on_the_results": {"notes": ["Spin–orbit coupling is added to the collinear state by second variation. In r²SCAN the spin moments within atomic spheres are W −0.10, Mo −0.03, Mn 2.64, B2 −0.03, B3 −0.03 μB.", "The easiest direction is b. Spins along a cost 0.219 meV per magnetic atom more, and along c, the hardest, 0.440. The barrier between the first two is K = 0.44 MJ/m³, to within about 0.09 from the k-points and how they are summed.", "In meV per magnetic atom, the energy along a less that along b is made of +0.178 from spin–orbit coupling in second variation with smearing, +0.002 from removing the smearing and +0.038 from the dipolar fields between the atoms (without a sample's shape). Half the change in each element's spin–orbit energy is W +0.062, Mo +0.119, Mn −0.075, B +0.000. That splits what two elements cause together equally between them, and would add up to the first part if second order were exact. Here the shares add up to +0.106, which is far from it, so they are at best a rough guide to which element causes the anisotropy.", "Orbital moments are means over a site's atoms, projected on orthogonalised (Löwdin) atomic orbitals, in second variation, and positive where parallel to the atom's spin.", "The dipolar part is summed over the spin density of the run without spin–orbit coupling. It leaves out each atom's field on itself, taking an atom to be all the points that lie nearest to it. With touching spheres as the atoms, it would be +0.036 meV per magnetic atom, in place of +0.038.", "In its projected form, r²SCAN sees the spin density only along the direction that is being tested, so a tilt of the spins away from that direction has no exchange field.", "The finest k-mesh has 17,496 points. The directions' energies are summed on it by tetrahedra, which have no smearing but converge more slowly with the k-mesh. The density, the spin and orbital moments and the elements' shares have a Gaussian smearing of 0.1 eV. The PAW data and the cutoff, of 528 eV, are the defaults of the DFT code."]}, "run_times": {"this_property": ["r²SCAN single point (8 atoms, 648 k-points, spin-polarised): 61 s on 4 vCPUs (Intel Xeon).", "NumPy and SciPy, dipolar sum over the spin density: 5 s on 4 vCPUs (Intel Xeon).", "r²SCAN single point with force-theorem magnetic anisotropy, continued from the converged state, 2 runs (8 atoms, 648 k-points, spin-polarised): 11 min (5,184-point k-mesh for the non-self-consistent bands) and 26 min (17,496-point k-mesh for the non-self-consistent bands) on 4 vCPUs (Intel Xeon).", "Together these used 2.5 vCPU-hours."]}}